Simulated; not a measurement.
{"formula": "Sn4SbSe3", "space_group": "I4/mmm", "property": "Mössbauer parameters", "of": {"nucleus": "121Sb"}, "method": {"name": "r²SCAN+rVV10", "program": "dft", "known_error": "In our tests its isomer shifts missed 16 measured ones by 0.5 mm/s on average, and its quadrupole couplings missed 83 measured ones of various elements, three of them Sb's, by 10% in the median."}, "notes": ["The parameters are for atoms at rest. Velocities are for the γ ray of 37.13 keV. The coupling is eQVzz, for the ground level's tabulated quadrupole moment Q of −543 mb (Stone, IAEA, INDC(NDS)-0833, 2021).", "The isomer shift is against InSb, from the density at the nucleus by a straight line that is fitted to the measured shifts of 16 sites. In our tests that line put InSb itself at +0.47 mm/s, and not at zero. How well it ranks similar crystals hasn't been tested.", "Spin–orbit coupling is left out, which can move the gradients at and beside Sn and Sb. In our tests it moved some heavy elements' by next to nothing, and Bi's in Bi₂Se₃ by over half."], "values": {"sites": {"Sb": {"isomer_shift_mm_per_s": -0.85, "quadrupole_coupling_mm_per_s": 5.79, "Vzz_1e21_V_per_m2": -13.2, "asymmetry": 0, "Vzz_axis": "along c (towards a neighbouring Sn)"}}}, "structure": {"cell": {"a": 5.992, "c": 12.119}, "sites": [["Sn", "4c", 0, 0.5, 0], ["Sn", "4e", 0, 0, 0.2523], ["Sb", "2a", 0, 0, 0], ["Se", "2b", 0, 0, 0.5], ["Se", "4d", 0, 0.5, 0.25]], "relaxed_in": "r²SCAN+rVV10", "starting_structure": "a calculated one from the Alexandria database"}, "ground_state": {"method": "r²SCAN+rVV10", "program": "dft", "energy_above_hull_meV_per_atom": 60, "magnetic_order": "none"}, "notes_on_the_results": {"notes": ["By Löwdin's projections, Sb's valence shell holds 1.62 s and 3.42 p electrons, of which the p orbital along the axis of Vzz holds 1.23 electrons, and the two across it 1.10 each on average. These counts move charge from anions to cations, so they compare only between sites with like neighbours, and to about 0.03 electron. In our tests an imbalance of under 0.2 electron followed the gradient poorly. In a few test crystals an s electron was worth about −19 mm/s of shift, and a p electron +1."]}, "run_times": {"this_property": ["r²SCAN+rVV10 single point with electric field gradients, 2 runs (8 atoms): 9 s (864 k-points) and 13 s (2,025 k-points) on 16 vCPUs (AMD EPYC).", "r²SCAN+rVV10 single point (8 atoms, 392 k-points): 49 s on 4 vCPUs (Intel Xeon).", "Together these used 9.1 vCPU-minutes."]}}